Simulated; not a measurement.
{"formula": "Ag2GeTe3", "space_group": "Cmc2_1", "property": "Bader charges", "method": {"name": "r²SCAN+rVV10, with Bader's analysis of the density", "program": "our DFT code", "known_error": "In our tests on over 100 crystals, our DFT code's and VASP's mean charges of an element differed by 0.01 e in the median, and by about 0.3 e at most, in perchlorates, where our DFT code's match a calculation with all the electrons."}, "notes": ["A Bader charge is not an oxidation state: in a salt it's usually smaller, and in an alloy it also counts how the atoms share the space.", "Our own script averages the atoms' charges, and gives any maximum of the density on a bond between two like atoms of a non-metal or metalloid to those atoms.", "The values leave out spin–orbit coupling.", "The remaining notes are on the crystal's structure and ground state.", "The ground state's two gaps alone don't show whether spin–orbit coupling has inverted the bands.", "r²SCAN+rVV10 puts Cu's and Ag's filled d levels too high, so such a compound's gap is typically 0.6 to 1.1 eV too narrow, and can close.", "With spin–orbit coupling a gap in r²SCAN+rVV10 is usually too narrow, unless the bands are inverted, so it needn't be nearer the real one than the gap without."], "caution": "The crystal's structure or ground state is in some doubt; see the notes after the results.", "structure": {"cell": {"a": 13.237, "b": 7.665, "c": 7.277}, "sites": [["Ag", "8b", 0.1619, 0.1603, 0], ["Ge", "4a", 0, 0.3379, 0.4751], ["Te", "4a", 0, 0.3388, 0.8473], ["Te", "8b", 0.1621, 0.1807, 0.3775]], "relaxed_in": "r²SCAN+rVV10", "starting_structure": "a calculated one from the Alexandria database"}, "values": {"mean_charges_e": {"Ag": 0.14, "Ge": 0.45, "Te": -0.24}, "mean_basin_volumes_Å3": {"Ag": 25.0, "Ge": 21.1, "Te": 37.8}}, "ground_state": {"method": "r²SCAN+rVV10", "program": "our DFT code", "energy_above_hull_meV_per_atom": 19, "magnetic_order": "none"}, "notes_on_the_results": {"notes": ["The remaining notes are on the crystal's structure and ground state.", "Another structure of this formula, one from our own calculations in space group Cc, lies 6 meV per atom below the crystal."]}, "run_times": {"this_property": ["Our DFT code, r²SCAN+rVV10 single point with Bader charges (12 atoms, 5×5×5 k-mesh): 61 s on 4 vCPUs (AMD EPYC)."]}}